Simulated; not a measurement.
{"formula": "Zn3B7O13Cl", "space_group": "R3c", "property": "Pockels effect", "method": {"name": "r²SCAN perturbation theory for χ⁽²⁾, the Raman tensors, the Born charges and the vibrations at Γ, in a clamped cell at 0 K and at low optical frequency", "program": "The DFT code, with our own scripts for combining those by Veithen, Gonze and Ghosez's formula", "known_error": "In our tests on ten bulk crystals with gaps over 1.5 eV in r²SCAN, a main entry was typically 16% from the measured one and 0.6 to 1.3 times it, but three or four times off against films of AlN and GaN, and other entries were rougher."}, "notes": ["r is in Voigt's notation, with x along a and z along c. Symmetry gives the entries that aren't listed, and all change sign in the inverted crystal.", "Each largest value is over all polarisations of the light and directions of the field. The field's sense, which isn't given, is the one that makes r positive, and its parts' signs follow that.", "A field E changes the refractive index n by −n³rE/2.", "r²SCAN can make the gap of an oxide of Zn far too narrow and the electrons' response too large, as in our tests it made ZnO's d₃₃ three times what Zu et al. (arXiv:2304.14532) measured.", "The remaining notes are on the crystal's structure and ground state.", "The gap in r²SCAN is typically 20 to 30% too narrow, by our tests."], "structure": {"cell": {"a": 8.532, "c": 20.976}, "sites": [["Zn", "18b", 0.041, 0.5198, 0], ["B", "6a", 0, 0, 0.1094], ["B", "18b", 0.0042, 0.5017, 0.2564], ["B", "18b", 0.102, 0.2043, 0.4781], ["O", "6a", 0, 0, 0.4955], ["O", "18b", -0.0005, 0.16, 0.612], ["O", "18b", 0.023, 0.2213, 0.9187], ["O", "18b", 0.0261, 0.4373, 0.6947], ["O", "18b", 0.0704, 0.3755, 0.1371], ["Cl", "6a", 0, 0, 0.2747]], "relaxed_in": "r²SCAN", "starting_structure": "a calculated one from the Materials Project"}, "values": {"largest_r_pm_per_V": 0.84, "largest_n3r_pm_per_V": 4.36, "largest_n3r_over_the_permittivity_along_the_field_pm_per_V": 0.64, "of_the_largest_r": {"light_polarised": "along c", "field": "along c", "electrons_part_pm_per_V": 0.19, "ions_part_pm_per_V": 0.65, "clamped_permittivity_along_the_field": 6.8, "vibrations_that_give_most": [{"frequency_cm-1": 171, "part_pm_per_V": 1.16, "kinetic_energy": "66% on Cl and 27% on Zn"}, {"frequency_cm-1": 211, "part_pm_per_V": -0.32, "kinetic_energy": "50% on Zn, 38% on O and 12% on B"}]}, "r_pm_per_V": {"r33": -0.84, "r22": 0.42, "r13": 0.05, "r51": 0.0}, "electrons_parts_pm_per_V": {"r33": -0.19, "r22": 0.34, "r13": -0.1, "r51": -0.11}, "ions_parts_pm_per_V": {"r33": -0.65, "r22": 0.08, "r13": 0.16, "r51": 0.11}, "refractive_indices_for_light_polarised": {"across c": 1.772, "along c": 1.732}}, "ground_state": {"method": "r²SCAN", "program": "dft", "energy_above_hull_meV_per_atom": 0, "magnetic_order": "none"}, "notes_on_the_results": {"notes": ["The electrons' response keeps r²SCAN's own gap, which is about 5.5 eV on its k-mesh, though a mesh can miss the band edges. The cell is clamped, as above its acoustic resonances, so the part that a piezoelectric strain adds is left out.", "The product n³r is largest for about the same light and field as r.", "The ratio of n³r to the clamped permittivity along the field is largest for about the same light and field as r."]}, "run_times": {"this_property": ["r²SCAN DFPT Raman tensors and χ⁽²⁾ with their ground state (48 atoms, 2×2×2 k-mesh, 3×3×3 k-mesh for the density and further k-points of its own for the field's response): 2.7 min on 16 vCPUs (Intel Xeon).", "r²SCAN DFPT Γ-point phonons, permittivity and Born charges with their ground state (48 atoms, 3×3×3 k-mesh, further k-points of its own for the field's response): 3.5 min on 16 vCPUs (Intel Xeon).", "Together these used 99 vCPU-minutes."]}}